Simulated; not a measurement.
{"formula": "Rb2Pd3S4", "space_group": "Fmmm", "property": "large polarons", "method": {"name": "r²SCAN, by Fröhlich's model and Feynman's solution of it, from the band masses, the Born charges and the vibrations at Γ", "program": "dft", "known_error": "In our tests on six simple semiconductors and halides, the electrons' coupling lay within 20% of the value that follows from measurements in five (listed by Devreese, arXiv:cond-mat/0004497) and was half of it in CuCl (whose measured phonon we took from memory), and holes, edges of d or f bands and compounds of Pb, Bi or Po weren't tested."}, "notes": ["Masses are in electron masses, at the polar phonons' energy from each band edge, and α is the Fröhlich coupling. The model leaves out short-range forces, which can trap a carrier whatever its α.", "Here k is in the reciprocal vectors of the cell that is given.", "The remaining notes are on the crystal's structure and ground state.", "The gap in r²SCAN is typically 20 to 30% too narrow, by our tests."], "caution": "Some of these results are doubtful; see the notes after them.", "values": {"electron_frohlich_coupling": 2.34, "electron_polaron_binding_meV": 31, "electron_polaron_mass_m_e": 1.6, "hole_frohlich_coupling": 2.88, "hole_polaron_binding_meV": 38, "hole_polaron_mass_m_e": 3.2, "mean_longitudinal_polar_phonon_meV": 13}, "structure": {"cell": {"a": 6.27, "b": 10.602, "c": 13.542}, "sites": [["Rb", "8i", 0, 0, 0.3412], ["Pd", "4a", 0, 0, 0], ["Pd", "8e", 0.25, 0.25, 0], ["S", "16m", 0, 0.168, 0.1135]], "relaxed_in": "r²SCAN", "starting_structure": "a calculated one from the Materials Project"}, "ground_state": {"method": "r²SCAN", "program": "dft", "energy_above_hull_meV_per_atom": 0, "magnetic_order": "none"}, "notes_on_the_results": {"notes": ["ε∞ is 5.94 and ε₀ is 9.63, and 1/ε∞ − 1/ε₀, as a mean over directions, is 0.0666. The longitudinal polar modes that screen most lie between 9 and 37 meV. One mean stands for them only roughly.", "Electrons, at a point near k = (0.42, 0.03, 1): the conductivity mass is 0.94, and α uses ⟨√m⟩² = 1.1. Summed over the polar modes, α is 2.34, and with a mean phonon of 13 meV the length √(ħ/2mω) is 16.7 Å. The polaron is bound by 30.6 meV, and its mass is 1.6. With the band's anisotropy, the coupling is taken to add to the polaron's mass as α = 2.75 would in a round band. By direction and band, the masses run from about 0.50 to 3.1 or more, so one mass stands for them only roughly. Another valley at a point near k = (0, 0.69, 1), 0.05 eV further from the gap, is left out.", "Holes, at the zone-boundary point k = (0, 1, 1): the conductivity mass is 1.6, and α uses ⟨√m⟩² = 1.7. Summed over the polar modes, α is 2.88, and with a mean phonon of 13 meV the length √(ħ/2mω) is 13.4 Å. The polaron is bound by 37.5 meV, and its mass is 3.2. With the band's anisotropy, the coupling is taken to add to the polaron's mass as α = 3.19 would in a round band. Another valley at the zone-boundary point k = (0, 0, 1), 0.07 eV further from the gap, is left out.", "With so narrow a calculated gap, ε∞ and a light band's mass can be far off, and the polarons' values with them."]}, "run_times": {"this_property": ["r²SCAN DFPT Γ-point phonons, permittivity and Born charges with their ground state (9 atoms, 5×5×5 k-mesh, further k-points of its own for the field's response): 37 s on 16 vCPUs (AMD EPYC).", "r²SCAN single point with band energies (9 atoms, 45 k-points, bands at 197 k-points): 10 s on 16 vCPUs (AMD EPYC).", "r²SCAN single point with band energies, 7 runs (9 atoms, 45 k-points): from 6 s (bands at 1 k-point) to 12 s (bands at 56 k-points) on 4 vCPUs (AMD EPYC), summing to 58 s.", "Together these used 16 vCPU-minutes."]}}